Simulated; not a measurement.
{"formula": "CrMnB3", "space_group": "Cmcm", "property": "magnetic ground state among collinear orders", "method": {"name": "r²SCAN", "program": "dft", "known_error": "On metals of V to Ni other than oxides and halides in our tests, it told rightly whether a magnet has a net moment or is an antiferromagnet in 82 of 96, made strong magnets' net moments 14% too large on average, and gave moments to 13 of 22 that have no magnetic order. Its competing phases and elements may have used any of our builds. Put on one zero, their energies agreed within 0.13 meV per atom in nine of ten, but about one magnetic run in fifty ended in another state."}, "notes": ["The moments are spins alone, and a site's is that within a sphere whose radius is about 0.4 of its atom's shortest bond.", "A label such as B3 counts that element's sites, in the structure's order.", "Plain r²SCAN's moments in the antiferromagnetic metals that we tested were about right where the measured ones are large, but 1 to 2 μB too high where those are about 2 μB or less. Plain r²SCAN also gives moments, small or large, to many metals that have no magnetic order."], "caution": "Some of these results are doubtful; see the notes after them.", "structure": {"cell": {"a": 3.05, "b": 17.763, "c": 2.958}, "sites": [["Cr", "4c", 0, 0.0718, 0.25], ["Mn", "4c", 0, 0.7957, 0.25], ["B", "4c", 0, 0.3805, 0.25], ["B", "4c", 0, 0.4759, 0.25], ["B", "4c", 0, 0.6725, 0.25]], "relaxed_in": "r²SCAN", "starting_structure": "a calculated one from the Open Quantum Materials Database"}, "values": {"magnetic_order": "antiferromagnetic", "kind_of_order_is_decided_in_this_method": false, "net_moment_μB_per_formula_unit": 0.0, "site_moments_μB": {"Cr": [1.59, -1.59], "Mn": [2.33, -2.33], "B3": [0.05, -0.05]}, "list_of_orders": [{"order": "the ground state's order (spins opposed in none of the Mn–Mn pairs at 2.65 Å, all of the Cr–Mn pairs at 2.83 Å and half of the Cr–Cr pairs at 2.96 Å)", "energy_meV_per_magnetic_atom": -34}, {"order": "Cr opposed to Mn (spins opposed in none of the Mn–Mn pairs at 2.65 Å, all of the Cr–Mn pairs at 2.83 Å and none of the Cr–Cr pairs at 2.96 Å)", "energy_meV_per_magnetic_atom": -23}, {"order": "spins opposed in none of the Mn–Mn pairs at 2.65 Å, half of the Cr–Mn pairs at 2.83 Å and half of the Cr–Cr pairs at 2.96 Å", "energy_meV_per_magnetic_atom": -14.2}, {"order": "parallel spins", "energy_meV_per_magnetic_atom": 0}, {"order": "spins opposed in all of the Mn–Mn pairs at 2.65 Å, all of the Cr–Mn pairs at 2.83 Å and half of the Cr–Cr pairs at 2.96 Å", "energy_meV_per_magnetic_atom": 52}]}, "ground_state": {"method": "r²SCAN", "program": "dft", "energy_above_hull_meV_per_atom": 0}, "notes_on_the_results": {"notes": ["By their coarse meshes of k-points, the list's energies can be several meV off.", "The magnetic order is undecided, since the lowest states are too close to rank with confidence. One of them has a net moment of 0.5 μB per formula unit, and the values are for another. Spins are parallel out to 2.67 Å, and opposed in all of the Cr–Mn pairs at 2.78 Å and in half of the Cr–Cr pairs at 2.95 Å. The spins form alternating (101) layers, 1.1 Å apart.", "This is the lowest state found from 26 collinear starts. The list's distances and energies, per Cr or Mn atom, are from rougher runs with fewer k-points, on the structure relaxed from parallel spins. With the two compared states relaxed and with the full k-points, this state lies 40 meV per Cr or Mn atom below parallel spins. The list leaves out further states, from +3.2 up."]}}